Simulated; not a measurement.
{"formula": "CrMnIr6", "space_group": "P-6m2", "property": "orbital make-up of the electronic states", "method": {"name": "r²SCAN, with Löwdin's projections of the states", "program": "our DFT code", "known_error": "In our tests on 61 crystals, our DFT code and VASP agreed within 0.05 eV on a centre and 1 point on a share nine times in ten, but another choice of orbitals often changes a share by 10 to 60% of itself, and typically moves a centre by 0.1 eV, or by 0.3 for an early metal's d and 0.7 for a metal's p."}, "notes": ["Our DFT code projects the states on free atoms' orbitals, made orthogonal by Löwdin's method, and our own script averages over energy, so counts and shares are approximate.", "A shell's centre is the mean energy of the middle 80% of its filled states, over all its element's atoms, and its marks are the means around their 10% and 90% points. Its count includes its share of the bonds, so a formally empty shell has one too.", "Energies are from the Fermi level, and states are counted down to −12 eV, or −17 for Cr 3d. A shell may have gaps between its marks, so its centre is a mean and needn't be a level. Weight in a distant band can pull a mark far out, and the centre too.", "Densities of states are of both spins, and are converged to about 5%, except beside narrow peaks and in dips. Those at the Fermi level are averaged over about 0.1 eV, so beside a steep edge they take in its tail.", "The rest of the states lies in shells that aren't named, such as most elements' outer s, or in no orbital, as between the atoms. Most metals' empty p shells aren't projected on, so their neighbours' counts and shares take in part of that weight.", "These states are calculated without spin–orbit coupling, which would split Ir 5d.", "The remaining notes are on the crystal's structure and ground state.", "r²SCAN puts the magnetic metals Cr, Fe and Co too low in energy beside many of their compounds, so one that has been made can seem unstable, most of all where that element is among its competing phases.", "r²SCAN can give a metal moments that are too large, or that the real one lacks, and can choose the wrong order."], "values": {"filled_shells": {"Cr 3d": {"electrons_per_atom": 5.0, "centre_eV": -2.52, "lower_mark_eV": -5.9, "upper_mark_eV": -0.6}, "Mn 3d": {"electrons_per_atom": 5.6, "centre_eV": -2.81, "lower_mark_eV": -5.6, "upper_mark_eV": -0.7}, "Ir 5d": {"electrons_per_atom": 7.9, "centre_eV": -3.82, "lower_mark_eV": -6.5, "upper_mark_eV": -1.0}}, "states_at_the_fermi_level_per_eV_per_atom": 0.73, "mean_states_per_eV_per_atom_in_ranges_from_the_fermi_level": {"−1.5 to 0 eV": 0.96, "−0.3 to 0 eV": 0.78, "0 to 0.3 eV": 0.74, "0 to 1.5 eV": 0.92}, "shares_at_the_fermi_level_percent": {"Ir 5d": 69, "Cr 3d": 14, "Mn 3d": 9, "the rest": 8}, "states_at_the_fermi_level_per_eV_per_atom_of_its_element": {"Cr 3d": 0.8, "Mn 3d": 0.52, "Ir 5d": 0.67}}, "structure": {"cell": {"a": 5.429, "c": 4.32}, "sites": [["Cr", "1a", 0, 0, 0], ["Mn", "1d", "1/3", "2/3", 0.5], ["Ir", "3j", 0.4987, 0.5013, 0], ["Ir", "3k", 0.8352, 0.1648, 0.5]], "relaxed_in": "r²SCAN", "starting_structure": "a calculated one from the Open Quantum Materials Database"}, "ground_state": {"method": "r²SCAN", "program": "our DFT code", "energy_above_hull_meV_per_atom": 46, "magnetic_order": "ferrimagnetic"}, "notes_on_the_results": {"notes": ["Within 1.5 eV of the Fermi level the density of states, per eV and atom and averaged over about 0.1 eV, is highest (1.10) at −1.05 eV. Within 1.5 eV of the Fermi level it is lowest (0.71) at +0.10 eV."]}, "run_times": {"this_property": ["Our DFT code, r²SCAN single point with density of states (32 atoms, 144 k-points, 700-point k-mesh for the density of states, spin-polarised): 17 min on 16 vCPUs (AMD EPYC)."]}}